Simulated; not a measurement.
{"formula": "MgPdF6", "space_group": "R-3", "property": "surface energy and band edges", "of": {"face": "(1 0 -1 1)", "termination": "half a plane of Mg, with F at 0.47 Å beneath it as cut"}, "method": {"name": "r²SCAN on a slab, with HSE06 for the band edges that are marked so", "program": "dft", "known_error": "In our tests on ten faces, ionisation energies were on average 0.4 eV off in HSE06 and 0.8 in r²SCAN, and up to 1.1 and 1.7 too low (MgO), and seven faces' affinities 0.3 and 0.4 eV off on average, and up to 0.9 and 1.2; the surface energy is untested."}, "notes": ["The band edges are the crystal's own, and leave out the face's states in the gap.", "The cut leaves half of one plane on each side, and a face that ends in a whole plane can have very different values.", "The cut breaks 12.8 Mg–F (1.99 Å) bonds per nm², for the two new faces together.", "The slab is bare and stoichiometric. A learned potential (PET-OMat) chose its cut and starting positions, from which r²SCAN relaxed it, with its middle held. A reconstruction may have been missed.", "The remaining notes are on the crystal's structure and ground state.", "In our tests on compounds of Rh, Ir, Pd, Pt or Au with oxygen or a halogen, the gap in r²SCAN was typically 30 to 50% narrower than HSE06's, which may itself be too wide."], "caution": "Some of these results are doubtful; see the notes after them.", "values": {"surface_energy_J_per_m2": 0.77, "ionisation_energy_eV": 10.09, "electron_affinity_eV": 7.64, "ionisation_energy_hse06_eV": 11.48, "electron_affinity_hse06_eV": 7.26, "gap_at_face_eV": 1.36, "filled_surface_states_above_valence_top_eV": 1.1, "tensile_surface_stress_averaged_over_directions_N_per_m": -1.1, "outer_atoms_move_out_from_slab_middle_A": {"Mg": -1.53}}, "structure": {"cell": {"a": 4.953, "c": 13.546}, "sites": [["Mg", "3a", 0, 0, 0], ["Pd", "3b", 0, 0, 0.5], ["F", "18f", 0.009, 0.3634, 0.2488]], "relaxed_in": "r²SCAN", "starting_structure": "a measured one from the Crystallography Open Database", "slab": {"atoms": 80, "thickness_A": 20.4, "surface_cell": {"a": 4.95, "b": 9.47, "gamma": 90.0}}}, "ground_state": {"method": "r²SCAN", "program": "dft", "energy_above_hull_meV_per_atom": 0, "magnetic_order": "none"}, "notes_on_the_results": {"notes": ["Relaxing forms new Mg–F bonds of 1.99 Å in place of severed ones.", "It moves Mg atoms by up to 1.6 Å, so the values are of a face that has rearranged, and may no longer end as it was cut."]}, "run_times": {"this_property": ["The learned potential PET-OMat, first guess at the structure, which DFT may not use (8 atoms): 10 s on 4 vCPUs (Intel Xeon).", "The learned potential PET-OMat, screening and relaxations of candidate slabs, 3 runs (at most 128 atoms): from 72 s (1 face) to 9.2 min (14 faces) on 16 vCPUs, summing to 12 min.", "r²SCAN relaxation in a fixed cell, 6 runs (cell with vacuum): from 18 s (24 atoms, 12 k-points, 6 steps) to 48 s (80 atoms, 8 k-points, 5 steps) on 16 vCPUs (AMD EPYC), summing to 3.1 min.", "r²SCAN single point, 8 runs (cell with vacuum): from 10 s (24 atoms, 20 k-points) to 38 s (80 atoms, 15 k-points) on 16 vCPUs (AMD EPYC), summing to 2.8 min.", "r²SCAN single point, 4 runs: from 11 s (8 atoms, 140 k-points) to 25 s (16 atoms, 90 k-points) on 4 vCPUs (AMD EPYC), summing to 67 s.", "r²SCAN single point with band energies, 3 runs (cell with vacuum): from 32 s (40 atoms, 20 k-points, bands at 38 k-points) to 78 s (80 atoms, 15 k-points, bands at 22 k-points) on 16 vCPUs (AMD EPYC), summing to 3.0 min.", "r²SCAN single point with band energies, 2 runs (8 atoms, bands at 1 k-point): 6 s (81 k-points) and 7 s (100 k-points) on 4 vCPUs (AMD EPYC).", "HSE06 single point with band energies (8 atoms, 100 k-points, bands at 1 k-point): 9 s on 16 vCPUs (AMD EPYC).", "HSE06 single point, 3 runs (cell with vacuum): from 2.2 min (24 atoms, 9 k-points) to 13 min (48 atoms, 6 k-points) on 16 vCPUs, summing to 24 min.", "Together these used 12 vCPU-hours.", "These runs were for 3 cuts of its faces together."]}}